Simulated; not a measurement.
{"material": "amorphous B₆₀H₄₀ at 1.435 g/cm³", "nominal_atomic_percent": {"B": 60.0, "H": 40.0}, "how_its_cells_were_made": "Learned potentials (NEPs) cooled 6 melts of about 140 atoms (starting temperature 1800 to 2400 K) at 4 to 77 K/ps, at the stated density. Of several coolings of each, the amorphous one of lowest energy was annealed by the learned potential PET-MAD. The amorphous ones were 6 from NEP89. VASP, in r²SCAN+rVV10 without spin, then relaxed each glass's atoms at 0 K. Springs hindered gas molecules from forming while it was hot. The density is an input. So fast a quench leaves far more dangling bonds than a real film has, and the composition may really crystallise or unmix.", "cell": "Number 4 of 5. One cell's values scatter about the glass's.", "atoms_in_the_cell": {"B": 84, "H": 56}, "structure": {"method": "A learned potential's quench, last relaxed in r²SCAN+rVV10 by our DFT code.", "cubic_cell_side_angstrom": 10.373, "positions_angstrom": {"B": [[7.89, 4.31, 6.15], [9.47, 5.06, 5.85], [1.37, 3.16, 9.84], [3.79, 6.1, 8.05], [1.36, 4.84, 10.26], [9.05, 9.38, 1.81], [8.15, 9.33, 3.31], [7.28, 1.26, 4.86], [2.44, 9.12, 4.17], [6.16, 8.94, 1.21], [2.9, 3.88, 9.84], [1.28, 1.66, 9.01], [8.11, 6.75, 0.8], [1.53, 9.34, 8.28], [8.07, 3.24, 7.58], [7.42, 9.98, 1.76], [6.48, 7.31, 0.93], [6.06, 5.04, 2.31], [5.58, 8.97, 5.4], [4.21, 8.8, 6.41], [5.45, 2.24, 2.72], [3.39, 4.46, 8.32], [5.03, 4.88, 7.97], [10.26, 9.61, 8.8], [7.16, 6.35, 2.25], [1.87, 1.69, 7.35], [9.25, 1.99, 7.08], [2.68, 4.95, 0.91], [0.01, 1.03, 4.63], [7.85, 8.59, 0.53], [5.33, 6.4, 0.11], [4.59, 4.89, 3.28], [3.87, 3.64, 0.85], [8.51, 0.01, 4.62], [10.24, 2.46, 9.58], [8.02, 2.56, 5.97], [10.06, 0.84, 9.23], [2.78, 5.71, 9.51], [8.88, 1.82, 4.76], [5.89, 3.76, 3.42], [5.22, 2.42, 1.03], [4.3, 5.21, 1.58], [5.38, 6.41, 8.67], [1.07, 2.23, 5.17], [5.13, 8.37, 3.76], [3.57, 6.5, 0.66], [9.22, 9.11, 6.62], [0.46, 0.97, 6.38], [6.27, 7.72, 2.63], [3.43, 0.18, 4.26], [9.74, 3.41, 8.1], [2.92, 9.76, 5.72], [2.44, 0.44, 8.52], [4.63, 7.54, 5.24], [4.26, 3.19, 3.6], [8.9, 6.52, 2.36], [6.12, 1.06, 3.63], [0.25, 4.51, 7.04], [10.27, 4.01, 10.01], [3.21, 4.04, 2.5], [1.9, 10.34, 6.88], [10.21, 2.68, 4.03], [0.36, 3.88, 5.31], [5.11, 10.05, 4.02], [9.42, 7.8, 1.22], [6.52, 3.39, 1.8], [4.69, 3.64, 9.2], [8.92, 3.72, 4.71], [3.48, 7.76, 3.79], [8.89, 4.81, 7.48], [9.43, 0.36, 7.62], [0.51, 2.78, 6.88], [6.37, 9.43, 3.03], [4.57, 0.0, 5.67], [9.36, 8.09, 2.98], [3.74, 9.34, 3.07], [1.21, 10.36, 9.69], [0.31, 9.69, 7.04], [3.96, 7.08, 9.5], [5.95, 4.95, 9.47], [2.94, 8.02, 5.44], [5.48, 4.27, 0.62], [3.79, 2.38, 2.06], [7.84, 7.4, 3.54]], "H": [[1.23, 4.54, 4.82], [7.85, 8.97, 9.79], [6.7, 8.88, 5.77], [3.25, 6.57, 7.14], [3.66, 9.53, 1.91], [4.32, 5.6, 4.15], [10.28, 8.12, 3.72], [7.35, 0.78, 1.54], [7.66, 7.13, 4.68], [1.51, 5.92, 9.37], [1.96, 8.25, 8.35], [2.98, 1.53, 1.9], [2.96, 7.35, 1.22], [3.05, 1.21, 3.91], [7.11, 4.74, 9.41], [9.57, 6.13, 5.35], [0.05, 2.9, 2.89], [9.37, 1.5, 10.13], [1.44, 10.15, 0.47], [0.36, 0.21, 3.86], [8.53, 8.18, 6.87], [9.38, 4.4, 0.32], [5.1, 6.51, 5.57], [3.89, 2.93, 4.69], [0.06, 7.69, 0.6], [2.09, 4.25, 2.85], [3.72, 8.23, 9.46], [2.2, 2.29, 4.94], [8.63, 5.75, 8.15], [5.44, 1.58, 0.23], [7.21, 2.94, 8.33], [6.78, 1.97, 5.85], [8.35, 10.11, 7.32], [2.1, 7.29, 5.86], [7.39, 0.13, 5.44], [8.42, 4.23, 3.77], [6.94, 4.93, 5.86], [6.16, 7.18, 8.19], [9.04, 9.48, 5.37], [1.36, 9.11, 3.74], [4.92, 0.95, 6.31], [5.46, 4.47, 6.95], [9.57, 8.72, 9.1], [5.24, 9.38, 0.62], [7.66, 3.14, 1.58], [4.34, 8.69, 7.57], [9.62, 5.6, 2.58], [4.95, 2.53, 8.92], [1.09, 5.29, 7.31], [2.69, 4.03, 7.48], [3.03, 6.86, 3.19], [2.83, 2.24, 6.91], [3.59, 0.53, 8.81], [8.28, 6.03, 10.26], [9.8, 10.28, 1.59], [6.55, 3.8, 4.38]]}}, "density": {"method": "It's an input.", "g_per_cm3": 1.43}, "pressure": {"method": "The static pressure at that density, in r²SCAN+rVV10 by our DFT code.", "known_error": "It was within 1.5 GPa of VASP's in 19 films. It depends on the quench, and isn't a prediction of a deposited film's stress.", "gpa": 4.0}, "thermal_conductivity": {"method": "Calculated by the harmonic theory of Allen and Feldman, in r²SCAN+rVV10 without spin, by our plane-wave PAW DFT code. That relaxed the cell's atoms again at its volume, to 0.003 eV/Å, and found its force constants by perturbation theory, at 500 eV and the k-point (¼, ¼, ¼). They were interpolated to 4×4×4 wavevectors, with the long-ranged forces of the Born charges. A mode's diffusivity sums its couplings to the others by the heat flux, and we gave that sum's delta function a Gaussian's standard deviation of 1.9 meV, which is four spacings of the lower half of the modes. The modes have Bose–Einstein statistics, and the structure is frozen at every temperature. Anharmonicity, the long free paths of sound waves, any electrons' heat and a film's interfaces are left out.", "known_error": "It failed its check, and can read far too low. For 17 films of silicon nitride, silicon and carbon at room temperature, it gave a median 0.7 of the measured value, and 0.4 to 1.0 for eight in ten. It told them apart no better than one constant does. Hydrogenated silicon came out at a third of the measured value, and a bulk diamond-like carbon at under a tenth. Three carbon films read 0.8 to 1.5 at room temperature, and 0.4 to 0.9 at 100 K.", "cautions": ["Some of these results are doubtful; see the notes after them."], "at_300_k_w_per_m_k": 0.458, "along_x_y_and_z_at_300_k_w_per_m_k": [0.489, 0.463, 0.421], "by_temperature_w_per_m_k": {"100 K": 0.22, "150 K": 0.286, "200 K": 0.347, "250 K": 0.406, "300 K": 0.458, "400 K": 0.539, "500 K": 0.593, "600 K": 0.63}, "notes_on_the_results": {"cautions": ["In this cell, halving or doubling the Gaussian changes the value at 100 K by 19%."]}}, "dielectric_response": {"method": "Perturbation theory in r²SCAN+rVV10 by our DFT code, on a shifted 2×2×2 mesh, with the ions' part from the harmonic modes at Γ. One soft mode can dominate that part in a cell.", "known_error": "These weren't checked against measurements, and defect levels in a quenched cell's gap can inflate them. In 16 cells the electronic constant was a median 7% above that of a method in VASP, and the static one 11%.", "electronic_dielectric_constant": 5.42, "static_dielectric_constant": 6.53, "mean_born_charges_e": {"B": 0.11, "H": -0.16}}, "notes_on_the_results": {"remarks": ["At this density 1 of the 6 melts ended with a large hole, or with no network that runs through the cell in all three directions, and is left out."]}, "run_times": ["r²SCAN+rVV10 relaxation, perturbation theory with a field and Allen–Feldman sums in our DFT code (140 atoms): 665 s on 16 vCPUs (AMD EPYC)."]}